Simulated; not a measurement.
{"formula": "Pb2SnO4", "space_group": "P4_2/mbc", "property": "lattice thermal conductivity", "of": {"temperature_K": 300}, "method": {"name": "the phonons' Boltzmann equation with three-phonon, four-phonon and isotope scattering, and wave-like tunnelling between branches, on forces from r²SCAN", "program": "The DFT code, phono3py 4.13 and FourPhonon 1.3, with our own scripts for the force constants", "known_error": "In our test of r²SCAN near 300 K on 44 crystals that are bonded in three dimensions, it lay typically 13% above single crystals' measured values and 50% above polycrystals', and one in ten was off by a factor of 2."}, "notes": ["The crystal is taken as perfectly ordered, and any mixing of its elements on one kind of site, as in a solid solution, would usually lower the conductivity, and greatly if their masses differ widely.", "The conductivity is a mean over directions, for the perfect lattice as it is at 0 K, whether or not that survives to this temperature.", "The force constants were fitted to the forces in 50 randomly displaced supercells, with Born charges found by perturbation theory with r²SCAN.", "The strongest bonds set the cubic forces' share, which says little of a loosely held atom.", "The carriers' medians are weighted by the heat that each mode carries, and that of the free path needn't be the product of the other two. These medians follow whichever modes still carry the heat, so more scattering can raise them.", "Branches are counted from the lowest at each wavevector.", "The phonons' mesh has 225 wavevectors, and a listed mode's share of the heat is that of all its equivalent wavevectors together. The modes nearest Γ also stand for the longer waves that the mesh misses, so their shares, and those of the lowest frequencies, depend on the mesh.", "Tunnelling between branches is in the conductivity, and is left out of the shares of the heat and of the medians.", "Wavevectors q are in the reciprocal axes of the conventional cell.", "The vibrations are calculated without spin–orbit coupling, which can shift them with such heavy atoms.", "The remaining notes are on the crystal's structure and ground state.", "The gap in r²SCAN is typically 20 to 30% too narrow, by our tests.", "With spin–orbit coupling a gap in r²SCAN is usually too narrow, so it needn't be nearer the real one than the gap without."], "caution": "The crystal's structure or ground state is in some doubt; see the notes after the results.", "values": {"conductivity_W_per_m_K": 3.3, "conductivity_by_axis_W_per_m_K": {"a": 2.6, "b": 2.6, "c": 4.7}, "isotopically_pure_conductivity_W_per_m_K": 3.3, "conductivity_in_100_nm_grains_W_per_m_K": 2.2, "conductivity_by_axis_within_one_100_nm_grain_W_per_m_K": {"a": 1.5, "b": 1.5, "c": 3.4}, "frequency_below_which_heat_is_carried_in_100_nm_grains_cm-1": {"50%": 43, "90%": 277}, "percent_of_heat_by_the_lowest_three_branches_in_100_nm_grains": 44, "lattice_thermal_diffusivity_mm2_per_s": 1.7, "isochoric_heat_capacity_MJ_per_m3_K": 1.94, "heat_carriers": {"median_free_path_nm": 52, "median_speed_km_per_s": 1.8, "median_lifetime_ps": 27, "percent_of_heat_capacity_that_carries_half_the_heat": 0.7}, "frequency_below_which_heat_is_carried_cm-1": {"50%": 28, "90%": 237}, "percent_of_heat_by_frequency_cm-1": {"0 to 50": 70, "50 to 100": 9, "100 to 150": 4, "150 to 200": 5, "200 to 250": 3, "250 to 300": 4, "over 300": 5}, "percent_of_heat_by_branch": {"1": 23, "2": 22, "3": 16, "4": 5, "5": 2, "6": 1, "7 to 84": 31}, "modes_that_carry_the_most_heat": [{"branch": 3, "at": "q = (1/5, 0, 0)", "equivalent_wavevectors": 4, "frequency_cm-1": 21, "speed_km_per_s": 2.7, "lifetime_ps": 76, "percent_of_heat": 5.6}, {"branch": 3, "at": "q = (0, 0, 1/9)", "equivalent_wavevectors": 2, "frequency_cm-1": 24, "speed_km_per_s": 3.6, "lifetime_ps": 100, "percent_of_heat": 4.9}, {"branch": 2, "at": "q = (1/5, 0, 0)", "equivalent_wavevectors": 4, "frequency_cm-1": 16, "speed_km_per_s": 2.0, "lifetime_ps": 120, "percent_of_heat": 4.8}, {"branch": 2, "at": "q = (1/5, 0, 1/9)", "equivalent_wavevectors": 8, "frequency_cm-1": 18, "speed_km_per_s": 1.7, "lifetime_ps": 92, "percent_of_heat": 4.4}, {"branch": 3, "at": "q = (1/5, 0, 1/9)", "equivalent_wavevectors": 8, "frequency_cm-1": 29, "speed_km_per_s": 2.8, "lifetime_ps": 30, "percent_of_heat": 3.8}, {"branch": 2, "at": "q = (1/5, 1/5, 1/9)", "equivalent_wavevectors": 8, "frequency_cm-1": 25, "speed_km_per_s": 2.0, "lifetime_ps": 57, "percent_of_heat": 3.3}, {"branch": 1, "at": "q = (1/5, 0, 0)", "equivalent_wavevectors": 4, "frequency_cm-1": 12, "speed_km_per_s": 1.6, "lifetime_ps": 130, "percent_of_heat": 3.2}, {"branch": 1, "at": "q = (1/5, 0, 1/9)", "equivalent_wavevectors": 8, "frequency_cm-1": 18, "speed_km_per_s": 1.8, "lifetime_ps": 62, "percent_of_heat": 3.2}], "heat_capacity_weighted_anharmonic_linewidth_percent_of_frequency": 2.4, "cubic_forces_at_classical_thermal_displacements_percent_of_harmonic": 17, "four_phonon_percent_of_heat_carrying_phonons_scattering": 14, "tunnelling_percent_of_conductivity": 10}, "structure": {"cell": {"a": 8.807, "c": 6.347}, "sites": [["Pb", "8h", 0.1431, 0.1617, 0], ["Sn", "4d", 0, 0.5, 0.25], ["O", "8g", 0.335, 0.835, 0.25], ["O", "8h", 0.0962, 0.6231, 0]], "relaxed_in": "r²SCAN", "starting_structure": "a calculated one from the Materials Project"}, "ground_state": {"method": "r²SCAN", "program": "dft", "energy_above_hull_meV_per_atom": 0, "magnetic_order": "none"}, "notes_on_the_results": {"notes": ["The conductivity would be 17% higher without four-phonon scattering, and 1% lower in the relaxation-time approximation.", "Our own correction for the longest sound waves, which phono3py's mesh samples poorly, gives 14% of the conductivity.", "The grains' walls are taken to scatter every phonon. The conductivity in grains includes 0.30 W/(m K) of tunnelling, which was calculated again with the walls' scattering added to the modes' widths. The values by axis within one grain include tunnelling.", "Tunnelling isn't calculated again for the mean values without four-phonon scattering and with one isotope of each element, but is held at 0.31 W/(m K).", "By the fitted force constants, the lowest optical mode at Γ is 36 cm⁻¹, moving the atoms mostly along c, with 83% of its kinetic energy on Pb and 11% on O; and the lowest mode of the waves that double the cell, at M, is 12 cm⁻¹, moving the atoms mostly perpendicular to c, with 64% of its kinetic energy on Pb, 26% on Sn and 10% on O. Under 40 cm⁻¹ the fit can be off by tens of cm⁻¹, and can hide a weak instability. A mode can be low because its atoms are heavy, so these shares needn't show which atom is held most loosely.", "A separate calculation of its harmonic spectrum, by frozen waves, found no imaginary mode at its own wavevectors.", "The remaining notes are on the crystal's structure and ground state.", "The ground state's band edges weren't searched for again with spin–orbit coupling, so its gap with that may be too wide."]}, "run_times": {"this_property": ["Drawing of randomly displaced supercells: 2 s on 4 vCPUs (Intel Xeon).", "r²SCAN single point, 16 runs: from 20 s (84 atoms, 2 k-points) to 1.9 min (140 atoms, 2 k-points) on 4 vCPUs, summing to 20 min.", "r²SCAN single point, 35 runs: from 9 s (84 atoms, 2 k-points) to 36 s (140 atoms, 4 k-points) on 16 vCPUs, summing to 12 min.", "r²SCAN single point, 3 runs (4 k-points): from 3 s (112 atoms) to 3 s (140 atoms) on one H100 GPU, summing to 9 s.", "r²SCAN DFPT permittivity and Born charges with their ground state (28 atoms, 45 k-points, further k-points of its own for the field's response): 41 s on 16 vCPUs (AMD EPYC).", "phono3py and FourPhonon, phonon Boltzmann transport with three-phonon scattering and randomly sampled four-phonon processes, after a fit of force constants to given forces (28 atoms, 225 three-phonon q-points): 4.4 min on 16 vCPUs (AMD EPYC).", "Together these used 5.8 vCPU-hours and 9 s of an H100."]}}